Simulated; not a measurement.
{"formula": "ScInS3", "space_group": "Cmc2_1", "property": "effective masses", "method": {"name": "r²SCAN+rVV10 without spin–orbit coupling or phonons, as the bare bands' conductivity masses, averaged over each edge's carriers at 300 K", "program": "The DFT code and BoltzTraP2 26.3.1", "known_error": "In our tests against HSE06 with spin–orbit coupling, r²SCAN's mean masses were 8% off for the electrons of 12 semiconductors and 13% off for the holes of nine, which were mostly too light."}, "notes": ["The layers lie in the ac plane.", "A carrier's mass is the harmonic mean over directions.", "The distance to the next band is the least at one k-point, among the states within 0.1 eV of the edge.", "Coordinates of k are in the reciprocal axes of the conventional cell.", "The remaining notes are on the crystal's structure and ground state.", "The gap in r²SCAN+rVV10 is typically 20 to 30% too narrow, by our tests."], "structure": {"cell": {"a": 3.87, "b": 19.01, "c": 6.332}, "sites": [["Sc", "4a", 0, 0.1698, 0], ["In", "4a", 0, 0.3896, 0.0615], ["S", "4a", 0, 0.0602, 0.7466], ["S", "4a", 0, 0.2738, 0.267], ["S", "4a", 0, 0.3923, 0.682]], "relaxed_in": "r²SCAN+rVV10", "starting_structure": "a calculated one from the Alexandria database"}, "values": {"electron_mass_mₑ": 1.2, "electron_masses_by_direction_mₑ": {"along a": 0.67, "along c": 1.1, "along b": 5.6}, "electron_mass_within_layers_mₑ": 0.83, "electron_density_of_states_mass_mₑ": 2.2, "effective_density_of_conduction_states_at_300_K_per_cm3": 8.4e+19, "conduction_bottom_at": "zone-boundary point k = (0, 1, 0)", "distance_to_the_next_conduction_band_eV": 0.0, "hole_mass_mₑ": 0.72, "hole_masses_by_direction_mₑ": {"along b": 0.35, "along c": 1.5, "along a": 1.5}, "hole_mass_within_layers_mₑ": 1.5, "hole_density_of_states_mass_mₑ": 0.96, "effective_density_of_valence_states_at_300_K_per_cm3": 2.4e+19, "valence_top_at": "Γ", "distance_to_the_next_valence_band_eV": 0.25}, "ground_state": {"method": "r²SCAN+rVV10", "program": "dft", "energy_above_hull_meV_per_atom": 52, "magnetic_order": "none"}, "run_times": {"this_property": ["r²SCAN+rVV10 single point with band energies, 6 runs (10 atoms, 36 k-points): from 10 s (bands at 62 k-points) to 36 s (bands at 320 k-points) on 16 vCPUs, summing to 1.9 min.", "r²SCAN+rVV10 single point with band energies (10 atoms, 36 k-points, bands at 1 k-point): 7 s on 4 vCPUs (AMD EPYC).", "BoltzTraP2, band interpolation and Boltzmann transport (10 atoms, 7 bands, 749 irreducible k-points): 20 s on 4 vCPUs (AMD EPYC).", "Together these used 32 vCPU-minutes."]}}